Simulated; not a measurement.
{"formula": "Sr2NiRhGa4", "space_group": "Amm2", "property": "plasma frequency and Fermi velocity", "method": {"name": "r²SCAN", "program": "The DFT code and BoltzTraP2 26.3.1", "known_error": "In our tests on 28 metals, its plasma frequencies missed the measured ones by 13% in the median and were mostly too high, most of all in the magnets Fe and FeSn, at 1.7 and 2.6 times the measured."}, "notes": ["BoltzTraP2 interpolated the bands from 1463 irreducible k-points. The sums over the Fermi surface are at 300 K, without spin–orbit coupling. The plasma frequency is Drude's, unscreened. All electrons are taken to have one mean free path λ, which isn't calculated. Correlations that make electrons heavier are left out."], "values": {"plasma_frequency_eV": 4.08, "rms_fermi_velocity_1e5_m_per_s": 5.39, "resistivity_times_mean_free_path_1e-16_ohm_m2": 16.9, "lowest_plasma_frequency_eV": 3.15, "highest_plasma_frequency_eV": 4.89, "resistivity_times_mean_free_path_along_best_axis_1e-16_ohm_m2": 12.1, "resistivity_times_mean_free_path_along_worst_axis_1e-16_ohm_m2": 23.0}, "structure": {"cell": {"a": 7.197, "b": 4.103, "c": 11.208}, "sites": [["Sr", "2a", 0, 0, 0], ["Sr", "2b", 0.5, 0, 0.0997], ["Ni", "2a", 0, 0, 0.2678], ["Rh", "2b", 0.5, 0, 0.8304], ["Ga", "4c", 0.1823, 0, 0.7251], ["Ga", "4c", 0.3, 0, 0.3692]], "relaxed_in": "r²SCAN", "starting_structure": "a calculated one from the Open Quantum Materials Database"}, "ground_state": {"method": "r²SCAN", "program": "dft", "energy_above_hull_meV_per_atom": 41, "magnetic_order": "none"}, "notes_on_the_results": {"notes": ["The plasma frequency is 4.89 eV along b, 4.03 along a and 3.15 along c, with a root mean square of 4.08. On their own k-mesh, these sums have 0.46 states per eV and atom at the Fermi level.", "The resistivity times λ is 12.1 × 10⁻¹⁶ Ω m² along b, 19.4 along a and 23.0 along c, with a harmonic mean of 16.9."]}, "run_times": {"this_property": ["r²SCAN single point with band energies (8 atoms, 300 k-points, bands at 102 k-points): 32 s on 4 vCPUs (AMD EPYC).", "r²SCAN single point with band energies, 6 runs (8 atoms, 300 k-points): from 15 s (bands at 228 k-points) to 36 s (bands at 1,463 k-points) on 16 vCPUs (AMD EPYC), summing to 2.3 min.", "BoltzTraP2, band interpolation and Boltzmann transport, 4 runs (8 atoms, 5 bands): from 5 s (102 irreducible k-points) to 15 s (1,463 irreducible k-points) on 4 vCPUs (AMD EPYC), summing to 32 s.", "Together these used 41 vCPU-minutes."]}}